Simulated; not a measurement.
{"series": "a molecule that takes the H off one passivated site (at H141, a dangling bond on Si, backed by three O) in a stack of SiO₂ on Si(001) (model 2), by the molecule", "what_changes": "the molecule", "about": "These values are gathered from the members' own records, and the series may have further members that aren't given here. A pair of members is compared in the methods that have both. The methods disagree on it if two put it in opposite orders, each by more than any stated margin, and it's otherwise too close to tell if one is within that margin. Signs are counted likewise. A percentage is null where the mean size is within the margin. Agreement between methods doesn't show that they're right.", "quantities": [{"quantity": "the barrier from the start, in eV", "methods_and_checks": [{"for": ["HCl", "HF"], "about": "Plane-wave PAW DFT, with waves that fade out about a cutoff of 510 eV and end at 561, the one k-point (¼, ¼, ¼) and 0.01 eV of Gaussian smearing. A learned potential proposed each route, and r²SCAN and HSE06 each relaxed its ends and its elastic band, unless a member's note says otherwise. The other hybrids are single points on HSE06's path, and the other functionals on r²SCAN's. Each member has its own lowest route, so the partner atoms can differ, as well as what the series changes. A route has a start and an end. Each is this route's own local minimum, with the reactants or the products side by side, and their lowest form can lie well under it. A site alone was relaxed once from the clean stack's structure, with no search for lower forms. Against 10 measured activation energies of H₂'s reaction with dangling bonds and of the H's loss, with zero-point terms, HSE06 was 0.35 eV off on average (16% of their size). That missed our marks, but beat predicting no change between like cases. The others' mean misses were: HISS 0.36 eV (17%), r²SCAN 0.39 eV (18%). At the Si and Ge of a channel, its barriers counted from H₂ in the gas were on average 0.33 eV too low (21%), and its energies to free an H atom 0.48 eV too high (18%). Some of the measured barriers count from H₂ dissolved in the oxide, which could move that first error by 0.1 eV (6%) either way. Those are all in Si, SiGe, SiC or SiO₂, and no other material's, passivant's or step's energy was checked."}, {"for": ["H₂", "H₂O", "H₂S", "NH₃"], "about": "Plane-wave PAW DFT, with waves that fade out about a cutoff of 510 eV and end at 561, the one k-point (¼, ¼, ¼) and 0.01 eV of Gaussian smearing. A learned potential proposed each route, and r²SCAN and HSE06 each relaxed its ends and its elastic band, unless a member's note says otherwise. The other hybrids are single points on HSE06's path, and the other functionals on r²SCAN's. Each member has its own lowest route, so the partner atoms can differ, as well as what the series changes. A route has a start and an end. Each is this route's own local minimum, with the reactants or the products side by side, and their lowest form can lie well under it. Against 10 measured activation energies of H₂'s reaction with dangling bonds and of the H's loss, with zero-point terms, HSE06 was 0.35 eV off on average (16% of their size). That missed our marks, but beat predicting no change between like cases. The others' mean misses were: HISS 0.36 eV (17%), r²SCAN 0.39 eV (18%). At the Si and Ge of a channel, its barriers counted from H₂ in the gas were on average 0.33 eV too low (21%), and its energies to free an H atom 0.48 eV too high (18%). Some of the measured barriers count from H₂ dissolved in the oxide, which could move that first error by 0.1 eV (6%) either way. Those are all in Si, SiGe, SiC or SiO₂, and no other material's, passivant's or step's energy was checked."}], "members": [{"member": "HCl", "HSE06": 1.99, "HISS": 2.06, "r²SCAN": 1.95, "r²SCAN+rVV10": 1.95, "RPBE": 2.12}, {"member": "HF", "HSE06": 1.65, "HISS": 1.71, "r²SCAN": 1.52, "r²SCAN+rVV10": 1.51, "RPBE": 1.75}, {"member": "H₂", "HSE06": 2.79, "HISS": 2.91, "r²SCAN": 2.74, "r²SCAN+rVV10": 2.73, "RPBE": 2.89}, {"member": "H₂O", "note": "In r²SCAN another route's end, with the products placed otherwise, lies 0.08 eV under this one's, so the barrier from there is that much higher.", "HSE06": 1.89, "HISS": 1.94, "r²SCAN": 1.8, "r²SCAN+rVV10": 1.78, "RPBE": 2.16}, {"member": "H₂S", "note": "In HSE06 the path passes a well of at least 0.51 eV, so it is more than one step, and only one of its tops was climbed.", "HSE06": 2.51, "HISS": 2.63, "r²SCAN": 2.51, "r²SCAN+rVV10": 2.52, "RPBE": 2.61}, {"member": "NH₃", "note": "In HSE06 the program warned that an end may lie above its minimum, which would make the barrier from it too low. In HSE06 the path passes a well of at least 0.22 eV, so it is more than one step, and only one of its tops was climbed.", "HSE06": 2.18, "HISS": 2.23, "r²SCAN": 2.17, "r²SCAN+rVV10": 2.16, "RPBE": 2.39}], "agreement": {"margin": 0.05, "all methods": {"on_each_member's_sign": {"agree": 6, "disagree": 0}, "on_each_pair's_order": {"agree": 14, "disagree": 0, "too_close_to_tell": 1}}, "HISS against HSE06": {"on_each_member's_sign": {"agree": 6, "disagree": 0}, "on_each_pair's_order": {"agree": 15, "disagree": 0}, "mean_difference": 0.0783, "mean_absolute_difference_as_percent_of_the_mean_size": 3.6, "mean_absolute_difference_in_changes_between_members_as_percent_of_their_mean_size": 7.4}, "r²SCAN against HSE06": {"on_each_member's_sign": {"agree": 6, "disagree": 0}, "on_each_pair's_order": {"agree": 15, "disagree": 0}, "mean_difference": -0.0533, "mean_absolute_difference_as_percent_of_the_mean_size": 2.5, "mean_absolute_difference_in_changes_between_members_as_percent_of_their_mean_size": 11.6}, "r²SCAN+rVV10 against HSE06": {"on_each_member's_sign": {"agree": 6, "disagree": 0}, "on_each_pair's_order": {"agree": 15, "disagree": 0}, "mean_difference": -0.06, "mean_absolute_difference_as_percent_of_the_mean_size": 2.9, "mean_absolute_difference_in_changes_between_members_as_percent_of_their_mean_size": 13.4}, "RPBE against HSE06": {"on_each_member's_sign": {"agree": 6, "disagree": 0}, "on_each_pair's_order": {"agree": 14, "disagree": 0, "too_close_to_tell": 1}, "mean_difference": 0.152, "mean_absolute_difference_as_percent_of_the_mean_size": 7.0, "mean_absolute_difference_in_changes_between_members_as_percent_of_their_mean_size": 15.6}}}, {"quantity": "the reverse barrier, in eV", "methods_and_checks": [{"for": ["HCl", "HF"], "about": "Plane-wave PAW DFT, with waves that fade out about a cutoff of 510 eV and end at 561, the one k-point (¼, ¼, ¼) and 0.01 eV of Gaussian smearing. A learned potential proposed each route, and r²SCAN and HSE06 each relaxed its ends and its elastic band, unless a member's note says otherwise. The other hybrids are single points on HSE06's path, and the other functionals on r²SCAN's. Each member has its own lowest route, so the partner atoms can differ, as well as what the series changes. A route has a start and an end. Each is this route's own local minimum, with the reactants or the products side by side, and their lowest form can lie well under it. A site alone was relaxed once from the clean stack's structure, with no search for lower forms. Against 10 measured activation energies of H₂'s reaction with dangling bonds and of the H's loss, with zero-point terms, HSE06 was 0.35 eV off on average (16% of their size). That missed our marks, but beat predicting no change between like cases. The others' mean misses were: HISS 0.36 eV (17%), r²SCAN 0.39 eV (18%). At the Si and Ge of a channel, its barriers counted from H₂ in the gas were on average 0.33 eV too low (21%), and its energies to free an H atom 0.48 eV too high (18%). Some of the measured barriers count from H₂ dissolved in the oxide, which could move that first error by 0.1 eV (6%) either way. Those are all in Si, SiGe, SiC or SiO₂, and no other material's, passivant's or step's energy was checked."}, {"for": ["H₂", "H₂O", "H₂S", "NH₃"], "about": "Plane-wave PAW DFT, with waves that fade out about a cutoff of 510 eV and end at 561, the one k-point (¼, ¼, ¼) and 0.01 eV of Gaussian smearing. A learned potential proposed each route, and r²SCAN and HSE06 each relaxed its ends and its elastic band, unless a member's note says otherwise. The other hybrids are single points on HSE06's path, and the other functionals on r²SCAN's. Each member has its own lowest route, so the partner atoms can differ, as well as what the series changes. A route has a start and an end. Each is this route's own local minimum, with the reactants or the products side by side, and their lowest form can lie well under it. Against 10 measured activation energies of H₂'s reaction with dangling bonds and of the H's loss, with zero-point terms, HSE06 was 0.35 eV off on average (16% of their size). That missed our marks, but beat predicting no change between like cases. The others' mean misses were: HISS 0.36 eV (17%), r²SCAN 0.39 eV (18%). At the Si and Ge of a channel, its barriers counted from H₂ in the gas were on average 0.33 eV too low (21%), and its energies to free an H atom 0.48 eV too high (18%). Some of the measured barriers count from H₂ dissolved in the oxide, which could move that first error by 0.1 eV (6%) either way. Those are all in Si, SiGe, SiC or SiO₂, and no other material's, passivant's or step's energy was checked."}], "members": [{"member": "HCl", "HSE06": 2.35, "HISS": 2.5, "r²SCAN": 2.36, "r²SCAN+rVV10": 2.37, "RPBE": 2.23}, {"member": "HF", "HSE06": 2.75, "HISS": 2.9, "r²SCAN": 2.78, "r²SCAN+rVV10": 2.78, "RPBE": 2.71}, {"member": "H₂", "HSE06": 2.74, "HISS": 2.87, "r²SCAN": 2.71, "r²SCAN+rVV10": 2.71, "RPBE": 2.75}, {"member": "H₂O", "note": "In r²SCAN another route's end, with the products placed otherwise, lies 0.08 eV under this one's, so the barrier from there is that much higher.", "HSE06": 2.55, "HISS": 2.71, "r²SCAN": 2.59, "r²SCAN+rVV10": 2.58, "RPBE": 2.55}, {"member": "H₂S", "note": "In HSE06 the path passes a well of at least 0.51 eV, so it is more than one step, and only one of its tops was climbed.", "HSE06": 2.27, "HISS": 2.44, "r²SCAN": 2.26, "r²SCAN+rVV10": 2.26, "RPBE": 2.15}, {"member": "NH₃", "note": "In HSE06 the program warned that an end may lie above its minimum, which would make the barrier from it too low. In HSE06 the path passes a well of at least 0.22 eV, so it is more than one step, and only one of its tops was climbed.", "HSE06": 2.31, "HISS": 2.46, "r²SCAN": 2.36, "r²SCAN+rVV10": 2.35, "RPBE": 2.28}], "agreement": {"margin": 0.05, "all methods": {"on_each_member's_sign": {"agree": 6, "disagree": 0}, "on_each_pair's_order": {"agree": 12, "disagree": 0, "too_close_to_tell": 3}}, "HISS against HSE06": {"on_each_member's_sign": {"agree": 6, "disagree": 0}, "on_each_pair's_order": {"agree": 12, "disagree": 0, "too_close_to_tell": 3}, "mean_difference": 0.152, "mean_absolute_difference_as_percent_of_the_mean_size": 6.1, "mean_absolute_difference_in_changes_between_members_as_percent_of_their_mean_size": 5.9}, "r²SCAN against HSE06": {"on_each_member's_sign": {"agree": 6, "disagree": 0}, "on_each_pair's_order": {"agree": 12, "disagree": 0, "too_close_to_tell": 3}, "mean_difference": 0.015, "mean_absolute_difference_as_percent_of_the_mean_size": 1.1, "mean_absolute_difference_in_changes_between_members_as_percent_of_their_mean_size": 14.7}, "r²SCAN+rVV10 against HSE06": {"on_each_member's_sign": {"agree": 6, "disagree": 0}, "on_each_pair's_order": {"agree": 12, "disagree": 0, "too_close_to_tell": 3}, "mean_difference": 0.0133, "mean_absolute_difference_as_percent_of_the_mean_size": 1.1, "mean_absolute_difference_in_changes_between_members_as_percent_of_their_mean_size": 12.3}, "RPBE against HSE06": {"on_each_member's_sign": {"agree": 6, "disagree": 0}, "on_each_pair's_order": {"agree": 12, "disagree": 0, "too_close_to_tell": 3}, "mean_difference": -0.05, "mean_absolute_difference_as_percent_of_the_mean_size": 2.1, "mean_absolute_difference_in_changes_between_members_as_percent_of_their_mean_size": 26.2}}}, {"quantity": "the reaction energy, in eV", "methods_and_checks": [{"for": ["HCl", "HF"], "about": "Plane-wave PAW DFT, with waves that fade out about a cutoff of 510 eV and end at 561, the one k-point (¼, ¼, ¼) and 0.01 eV of Gaussian smearing. A learned potential proposed each route, and r²SCAN and HSE06 each relaxed its ends and its elastic band, unless a member's note says otherwise. The other hybrids are single points on HSE06's path, and the other functionals on r²SCAN's. Each member has its own lowest route, so the partner atoms can differ, as well as what the series changes. A route has a start and an end. Each is this route's own local minimum, with the reactants or the products side by side, and their lowest form can lie well under it. A site alone was relaxed once from the clean stack's structure, with no search for lower forms. Against 10 measured activation energies of H₂'s reaction with dangling bonds and of the H's loss, with zero-point terms, HSE06 was 0.35 eV off on average (16% of their size). That missed our marks, but beat predicting no change between like cases. The others' mean misses were: HISS 0.36 eV (17%), r²SCAN 0.39 eV (18%). At the Si and Ge of a channel, its barriers counted from H₂ in the gas were on average 0.33 eV too low (21%), and its energies to free an H atom 0.48 eV too high (18%). Some of the measured barriers count from H₂ dissolved in the oxide, which could move that first error by 0.1 eV (6%) either way. Those are all in Si, SiGe, SiC or SiO₂, and no other material's, passivant's or step's energy was checked."}, {"for": ["H₂", "H₂O", "H₂S", "NH₃"], "about": "Plane-wave PAW DFT, with waves that fade out about a cutoff of 510 eV and end at 561, the one k-point (¼, ¼, ¼) and 0.01 eV of Gaussian smearing. A learned potential proposed each route, and r²SCAN and HSE06 each relaxed its ends and its elastic band, unless a member's note says otherwise. The other hybrids are single points on HSE06's path, and the other functionals on r²SCAN's. Each member has its own lowest route, so the partner atoms can differ, as well as what the series changes. A route has a start and an end. Each is this route's own local minimum, with the reactants or the products side by side, and their lowest form can lie well under it. Against 10 measured activation energies of H₂'s reaction with dangling bonds and of the H's loss, with zero-point terms, HSE06 was 0.35 eV off on average (16% of their size). That missed our marks, but beat predicting no change between like cases. The others' mean misses were: HISS 0.36 eV (17%), r²SCAN 0.39 eV (18%). At the Si and Ge of a channel, its barriers counted from H₂ in the gas were on average 0.33 eV too low (21%), and its energies to free an H atom 0.48 eV too high (18%). Some of the measured barriers count from H₂ dissolved in the oxide, which could move that first error by 0.1 eV (6%) either way. Those are all in Si, SiGe, SiC or SiO₂, and no other material's, passivant's or step's energy was checked."}], "members": [{"member": "HCl", "HSE06": -0.35, "HISS": -0.44, "r²SCAN": -0.42, "r²SCAN+rVV10": -0.42, "RPBE": -0.11}, {"member": "HF", "HSE06": -1.1, "HISS": -1.19, "r²SCAN": -1.27, "r²SCAN+rVV10": -1.28, "RPBE": -0.96}, {"member": "H₂", "HSE06": 0.06, "HISS": 0.04, "r²SCAN": 0.03, "r²SCAN+rVV10": 0.02, "RPBE": 0.14}, {"member": "H₂O", "note": "In r²SCAN another route's end, with the products placed otherwise, lies 0.08 eV under this one's, so the barrier from there is that much higher.", "HSE06": -0.67, "HISS": -0.77, "r²SCAN": -0.78, "r²SCAN+rVV10": -0.79, "RPBE": -0.39}, {"member": "H₂S", "note": "In HSE06 the path passes a well of at least 0.51 eV, so it is more than one step, and only one of its tops was climbed.", "HSE06": 0.24, "HISS": 0.19, "r²SCAN": 0.25, "r²SCAN+rVV10": 0.26, "RPBE": 0.46}, {"member": "NH₃", "note": "In HSE06 the program warned that an end may lie above its minimum, which would make the barrier from it too low. In HSE06 the path passes a well of at least 0.22 eV, so it is more than one step, and only one of its tops was climbed.", "HSE06": -0.13, "HISS": -0.23, "r²SCAN": -0.19, "r²SCAN+rVV10": -0.19, "RPBE": 0.12}], "agreement": {"margin": 0.05, "all methods": {"on_each_member's_sign": {"agree": 4, "disagree": 1, "too_close_to_tell": 1}, "on_each_pair's_order": {"agree": 14, "disagree": 0, "too_close_to_tell": 1}}, "HISS against HSE06": {"on_each_member's_sign": {"agree": 5, "disagree": 0, "too_close_to_tell": 1}, "on_each_pair's_order": {"agree": 15, "disagree": 0}, "mean_difference": -0.075, "mean_absolute_difference_as_percent_of_the_mean_size": 17.6, "mean_absolute_difference_in_changes_between_members_as_percent_of_their_mean_size": 6.0}, "r²SCAN against HSE06": {"on_each_member's_sign": {"agree": 5, "disagree": 0, "too_close_to_tell": 1}, "on_each_pair's_order": {"agree": 15, "disagree": 0}, "mean_difference": -0.0717, "mean_absolute_difference_as_percent_of_the_mean_size": 17.6, "mean_absolute_difference_in_changes_between_members_as_percent_of_their_mean_size": 12.6}, "r²SCAN+rVV10 against HSE06": {"on_each_member's_sign": {"agree": 5, "disagree": 0, "too_close_to_tell": 1}, "on_each_pair's_order": {"agree": 15, "disagree": 0}, "mean_difference": -0.075, "mean_absolute_difference_as_percent_of_the_mean_size": 19.2, "mean_absolute_difference_in_changes_between_members_as_percent_of_their_mean_size": 13.7}, "RPBE against HSE06": {"on_each_member's_sign": {"agree": 5, "disagree": 1}, "on_each_pair's_order": {"agree": 14, "disagree": 0, "too_close_to_tell": 1}, "mean_difference": 0.202, "mean_absolute_difference_as_percent_of_the_mean_size": 47.5, "mean_absolute_difference_in_changes_between_members_as_percent_of_their_mean_size": 14.8}}}, {"quantity": "the top's height over the separated reactants, with the site neutral, any molecule in the gas and any carrier at the band edge of Si, in eV", "methods_and_checks": [{"for": ["HCl", "HF"], "about": "Plane-wave PAW DFT, with waves that fade out about a cutoff of 510 eV and end at 561, the one k-point (¼, ¼, ¼) and 0.01 eV of Gaussian smearing. A learned potential proposed each route, and r²SCAN and HSE06 each relaxed its ends and its elastic band, unless a member's note says otherwise. The other hybrids are single points on HSE06's path, and the other functionals on r²SCAN's. Each member has its own lowest route, so the partner atoms can differ, as well as what the series changes. A route has a start and an end. Each is this route's own local minimum, with the reactants or the products side by side, and their lowest form can lie well under it. A site alone was relaxed once from the clean stack's structure, with no search for lower forms. Against 10 measured activation energies of H₂'s reaction with dangling bonds and of the H's loss, with zero-point terms, HSE06 was 0.35 eV off on average (16% of their size). That missed our marks, but beat predicting no change between like cases. The others' mean misses were: HISS 0.36 eV (17%), r²SCAN 0.39 eV (18%). At the Si and Ge of a channel, its barriers counted from H₂ in the gas were on average 0.33 eV too low (21%), and its energies to free an H atom 0.48 eV too high (18%). Some of the measured barriers count from H₂ dissolved in the oxide, which could move that first error by 0.1 eV (6%) either way. Those are all in Si, SiGe, SiC or SiO₂, and no other material's, passivant's or step's energy was checked."}, {"for": ["H₂", "H₂O", "H₂S", "NH₃"], "about": "Plane-wave PAW DFT, with waves that fade out about a cutoff of 510 eV and end at 561, the one k-point (¼, ¼, ¼) and 0.01 eV of Gaussian smearing. A learned potential proposed each route, and r²SCAN and HSE06 each relaxed its ends and its elastic band, unless a member's note says otherwise. The other hybrids are single points on HSE06's path, and the other functionals on r²SCAN's. Each member has its own lowest route, so the partner atoms can differ, as well as what the series changes. A route has a start and an end. Each is this route's own local minimum, with the reactants or the products side by side, and their lowest form can lie well under it. Against 10 measured activation energies of H₂'s reaction with dangling bonds and of the H's loss, with zero-point terms, HSE06 was 0.35 eV off on average (16% of their size). That missed our marks, but beat predicting no change between like cases. The others' mean misses were: HISS 0.36 eV (17%), r²SCAN 0.39 eV (18%). At the Si and Ge of a channel, its barriers counted from H₂ in the gas were on average 0.33 eV too low (21%), and its energies to free an H atom 0.48 eV too high (18%). Some of the measured barriers count from H₂ dissolved in the oxide, which could move that first error by 0.1 eV (6%) either way. Those are all in Si, SiGe, SiC or SiO₂, and no other material's, passivant's or step's energy was checked."}], "members": [{"member": "HCl", "HSE06": 2.18, "HISS": 2.19, "r²SCAN": 1.92, "r²SCAN+rVV10": 1.65, "RPBE": 2.71}, {"member": "HF", "HSE06": 1.51, "HISS": 1.56, "r²SCAN": 1.26, "r²SCAN+rVV10": 1.12, "RPBE": 1.78}, {"member": "H₂", "HSE06": 2.8, "HISS": 2.91, "r²SCAN": 2.71, "r²SCAN+rVV10": 2.61, "RPBE": 2.99}, {"member": "H₂O", "note": "In r²SCAN another route's end, with the products placed otherwise, lies 0.08 eV under this one's, so the barrier from there is that much higher.", "HSE06": 1.77, "HISS": 1.8, "r²SCAN": 1.52, "r²SCAN+rVV10": 1.32, "RPBE": 2.24}, {"member": "H₂S", "note": "In HSE06 the path passes a well of at least 0.51 eV, so it is more than one step, and only one of its tops was climbed.", "HSE06": 2.75, "HISS": 2.78, "r²SCAN": 2.47, "r²SCAN+rVV10": 2.15, "RPBE": 3.34}, {"member": "NH₃", "note": "In HSE06 the program warned that an end may lie above its minimum, which would make the barrier from it too low. In HSE06 the path passes a well of at least 0.22 eV, so it is more than one step, and only one of its tops was climbed.", "HSE06": 2.21, "HISS": 2.22, "r²SCAN": 1.98, "r²SCAN+rVV10": 1.74, "RPBE": 2.73}], "agreement": {"margin": 0.05, "all methods": {"on_each_member's_sign": {"agree": 6, "disagree": 0}, "on_each_pair's_order": {"agree": 13, "disagree": 1, "too_close_to_tell": 1}}, "HISS against HSE06": {"on_each_member's_sign": {"agree": 6, "disagree": 0}, "on_each_pair's_order": {"agree": 13, "disagree": 0, "too_close_to_tell": 2}, "mean_difference": 0.04, "mean_absolute_difference_as_percent_of_the_mean_size": 1.8, "mean_absolute_difference_in_changes_between_members_as_percent_of_their_mean_size": 6.6}, "r²SCAN against HSE06": {"on_each_member's_sign": {"agree": 6, "disagree": 0}, "on_each_pair's_order": {"agree": 13, "disagree": 0, "too_close_to_tell": 2}, "mean_difference": -0.227, "mean_absolute_difference_as_percent_of_the_mean_size": 10.3, "mean_absolute_difference_in_changes_between_members_as_percent_of_their_mean_size": 11.0}, "r²SCAN+rVV10 against HSE06": {"on_each_member's_sign": {"agree": 6, "disagree": 0}, "on_each_pair's_order": {"agree": 13, "disagree": 0, "too_close_to_tell": 2}, "mean_difference": -0.438, "mean_absolute_difference_as_percent_of_the_mean_size": 19.9, "mean_absolute_difference_in_changes_between_members_as_percent_of_their_mean_size": 26.4}, "RPBE against HSE06": {"on_each_member's_sign": {"agree": 6, "disagree": 0}, "on_each_pair's_order": {"agree": 13, "disagree": 0, "too_close_to_tell": 2}, "mean_difference": 0.428, "mean_absolute_difference_as_percent_of_the_mean_size": 19.4, "mean_absolute_difference_in_changes_between_members_as_percent_of_their_mean_size": 30.0}}}, {"quantity": "the reaction energy between the separated reactants and products, in eV", "methods_and_checks": ["Plane-wave PAW DFT, with waves that fade out about a cutoff of 510 eV and end at 561, the one k-point (¼, ¼, ¼) and 0.01 eV of Gaussian smearing. A learned potential proposed each route, and r²SCAN and HSE06 each relaxed its ends and its elastic band, unless a member's note says otherwise. The other hybrids are single points on HSE06's path, and the other functionals on r²SCAN's. Each member has its own lowest route, so the partner atoms can differ, as well as what the series changes. A route has a start and an end. Each is this route's own local minimum, with the reactants or the products side by side, and their lowest form can lie well under it. A site alone was relaxed once from the clean stack's structure, with no search for lower forms. Against 10 measured activation energies of H₂'s reaction with dangling bonds and of the H's loss, with zero-point terms, HSE06 was 0.35 eV off on average (16% of their size). That missed our marks, but beat predicting no change between like cases. The others' mean misses were: HISS 0.36 eV (17%), r²SCAN 0.39 eV (18%). At the Si and Ge of a channel, its barriers counted from H₂ in the gas were on average 0.33 eV too low (21%), and its energies to free an H atom 0.48 eV too high (18%). Some of the measured barriers count from H₂ dissolved in the oxide, which could move that first error by 0.1 eV (6%) either way. Those are all in Si, SiGe, SiC or SiO₂, and no other material's, passivant's or step's energy was checked."], "members": [{"member": "HCl", "HSE06": -0.22, "HISS": -0.34, "r²SCAN": -0.43, "r²SCAN+rVV10": -0.61, "RPBE": 0.27}, {"member": "HF", "HSE06": -1.3, "HISS": -1.38, "r²SCAN": -1.52, "r²SCAN+rVV10": -1.57, "RPBE": -1.16}], "agreement": {"margin": 0.05, "all methods": {"on_each_member's_sign": {"agree": 1, "disagree": 1}, "on_each_pair's_order": {"agree": 1, "disagree": 0}}, "HISS against HSE06": {"on_each_member's_sign": {"agree": 2, "disagree": 0}, "on_each_pair's_order": {"agree": 1, "disagree": 0}, "mean_difference": -0.1, "mean_absolute_difference_as_percent_of_the_mean_size": 13.2, "mean_absolute_difference_in_changes_between_members_as_percent_of_their_mean_size": 3.7}, "r²SCAN against HSE06": {"on_each_member's_sign": {"agree": 2, "disagree": 0}, "on_each_pair's_order": {"agree": 1, "disagree": 0}, "mean_difference": -0.215, "mean_absolute_difference_as_percent_of_the_mean_size": 28.3, "mean_absolute_difference_in_changes_between_members_as_percent_of_their_mean_size": 0.9}, "r²SCAN+rVV10 against HSE06": {"on_each_member's_sign": {"agree": 2, "disagree": 0}, "on_each_pair's_order": {"agree": 1, "disagree": 0}, "mean_difference": -0.33, "mean_absolute_difference_as_percent_of_the_mean_size": 43.4, "mean_absolute_difference_in_changes_between_members_as_percent_of_their_mean_size": 11.1}, "RPBE against HSE06": {"on_each_member's_sign": {"agree": 1, "disagree": 1}, "on_each_pair's_order": {"agree": 1, "disagree": 0}, "mean_difference": 0.315, "mean_absolute_difference_as_percent_of_the_mean_size": 41.4, "mean_absolute_difference_in_changes_between_members_as_percent_of_their_mean_size": 32.4}}}]}